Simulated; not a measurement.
{"title": "Ligand exchange on a hydrogen-ended face, on Si(111), with one H on each top Si atom: Sn(NMe₂)₄ binds at Si–H and loses NMe₂ as HNMe₂", "sort": "ligand exchange on a hydrogen-ended face", "process": "Steps of this sort occur in a precursor's half-cycle of atomic layer deposition. These molecules and this surface are one of many combinations that were calculated for comparison, and need not be a working process.", "equation": "Si–H* + Sn(NMe₂)₄ → Si–Sn(NMe₂)₃* + HNMe₂", "notation": "A star marks what is bound to the surface. NMe₂ is dimethylamido.", "surface": "Si(111), with one H on each top Si atom", "molecules": ["Sn(NMe₂)₄, tetrakis(dimethylamido)tin (TDMASn)", "HNMe₂, dimethylamine"], "series": [{"series": "on several surfaces: Sn(NMe₂)₄ binds at X–H and loses NMe₂ as HNMe₂", "what_changes": "the surface", "here": "Si(111), with one H on each top Si atom"}, {"series": "on Si(111), with one H on each top Si atom: M(NMe₂)₄ binds at Si–H and loses NMe₂ as HNMe₂", "what_changes": "the central atom M", "here": "Sn"}], "method": {"slab": "The slab was cut from the bulk crystal, with 3 bilayers and an H-capped back. The lowest bilayer and its H are held. The cell has r²SCAN+rVV10's own lattice constants. For this record DFT relaxed all but the 27 held atoms of the slab's 72 (Si₅₄H₁₈), in a periodic cell of 11.53 by 11.53 Å at 120° (1.15 nm²) that is 30 Å high. Any DFT that went into making the slab beforehand, as for its lattice constants, was done in our DFT code, another plane-wave PAW code.", "dft": "Plane-wave PAW DFT in VASP 6.6.1, with a cutoff of 500 eV, a 2×2 mesh of k-points shifted from Γ by 0.5 and 0.5 of a step, Gaussian smearing of 0.01 eV and a dipole correction. Each gas is one molecule in a box, at the same cutoff. The PAW datasets are VASP's C_GW_new, H_GW, N_GW_new, Si and Sn_d, whose projectors are applied in real space on slabs. Structures were converged on r²SCAN+rVV10's own forces, to 0.03 eV/Å unless a doubt says otherwise, by our optimiser, in which a learned potential only chooses the next point. Each energy is then a single point from a fresh start, with its total moment held at a whole number. Where a closed shell on a slab had orbitals that polarise easily, or a narrow gap, a start with opposed moments was tried too, and a triplet if that won, if the gap was narrow or, in r²SCAN+rVV10, if one atom had filled and empty levels close together. A molecule with a small gap was tried at other total moments. Other methods began from r²SCAN+rVV10's moments, and on a slab kept an open shell's total. The lowest state is given, and that search can miss a lower one. The values in HSE06-D3(BJ), rev-vdW-DF2 and RPBE are such single points on r²SCAN+rVV10's structures, and not those methods' own minima or saddles. RPBE has no dispersion term, so can put a state that dispersion binds, as it does a large adsorbed molecule, far too high. Short launches in RPBE start each run, seed its spins, and print the charges of r²SCAN+rVV10's orbitals, which they then hold still. Their energies and forces, of which VASP can warn, aren't used.", "search": "Paths were searched with the potential PET-MAD (PET-MAD-S 1.6, learned from r²SCAN without spin), with D3(BJ) added. From 2 choices of reacting atoms it relaxed 518 poses with the bonds half made, tried to climb from 61 of them to saddles, and drove the bonds from 30 other starts, and found 22 paths, repeats included. A second learned potential made 181 further searches for saddles and relaxed 200 poses of the adsorbed gas. 5 of the lowest paths were then tried in DFT. A path, or another reaction altogether, may exist."}, "known_errors": ["This sort of step hasn't been checked against measurements. Where 17 of our saddles' energies from the gas were set against experiments, mostly for small molecules on silicon and metals, r²SCAN+rVV10 was off by 0.38 eV on average (70% of their mean size), and too low in 16. On the same structures the error was 0.30 eV (55%) in rev-vdW-DF2, 0.28 eV (51%) in RPBE. These checks, and any counts of repeated searches, are from calculations in our DFT code, another code. On our DFT code's structures for 81 cases, VASP's barriers and energies differed from that code's by a mean 0.016 eV in r²SCAN+rVV10 (1.4% of their mean size), by 0.009 eV or less in HSE06-D3(BJ) and RPBE (under 1%), and by 0.031 eV in rev-vdW-DF2 (3%). In the 38 quickest of 64 cases that were repeated whole, r²SCAN+rVV10's values differed by a median 0.013 eV (1%). But three of those searches ended with another path or site, and had values up to fourfold, or 1.5 eV, apart.", "In 97 random steps of this kind, searched with one potential, a second search with twice the tries found a path more than 0.1 eV lower, or one with no barrier, in 16, where barriers averaged 0.9 eV. Three slower ones hadn't ended, and neither search can find a mechanism that wasn't among its routes.", "In our DFT code, a finer k-mesh moved barriers and reaction energies by under 0.01 eV on average (under 1%), and by 0.17 eV at most.", "Energies are electronic ones, extrapolated to no smearing, with no zero-point, thermal or entropy terms and no spin–orbit coupling. They hold for this slab and coverage, and the slab's size wasn't varied for this case."], "reacting_bonds": {"where_the_product's_search_began": "at a SiH bonded to three Si, with that group's own hydrogen", "bonds_to_form": ["H67–N75", "Sn73–Si49"], "bonds_to_break": ["Si49–H67"], "bonds_free_to_break_or_stay": ["Sn73–N75"]}, "outcome": "No path for this step was found, so the barrier is unknown. One search ended thus: “The search hadn't ended after 540 DFT calculations.” The product is the lowest that a separate search with the potential found, relaxed by DFT.", "values": [{"quantity": "barrier", "definition": "No path was found.", "eV": null}, {"quantity": "adsorption energy", "definition": "The energy of the adsorbed complex less that of the reactants apart. It's negative where the gas binds, before it reacts. Only places near the reacting sites were searched.", "eV": {"r²SCAN+rVV10": -0.57, "HSE06-D3(BJ)": -0.71, "rev-vdW-DF2": -0.6, "RPBE": 0.54}, "agreement": "The slab's 3 methods with dispersion agree on the sign, and span 0.14 eV, or 25% of r²SCAN+rVV10's value. RPBE, without dispersion, has the opposite sign to r²SCAN+rVV10."}, {"quantity": "reaction energy", "definition": "The energy of the products apart less that of the reactants apart. It's negative where the step releases energy.", "eV": {"r²SCAN+rVV10": -0.79, "HSE06-D3(BJ)": -1.07, "rev-vdW-DF2": -0.87, "RPBE": 0.04}, "agreement": "The slab's 3 methods with dispersion agree on the sign, and span 0.28 eV, or 35% of r²SCAN+rVV10's value. RPBE, without dispersion, has the opposite sign to r²SCAN+rVV10."}], "notes": ["HSE06-D3(BJ)'s exact exchange is on VASP's coarser grid (PRECFOCK = Fast). "], "states": {"about": "All of these are r²SCAN+rVV10's, unless a key names another method. An atom's number is its place in the cell, and a bonded neighbour is any atom within about 1.3 times the sum of the covalent radii, which at a saddle can be a mere contact. Energies count from the surface before the step, with any arriving gas far away. Stiff vibrations are the harmonic ones above 1300 cm⁻¹, of the atoms around the reacting bonds alone. A slab's gap and edges are those of the whole thin slab at its k-points, surface states and underside included, so they aren't the material's own. Those points omit Γ, so they can overstate even the slab's gap, and serve only to compare states. Where a molecule has no bound empty level, its LUMO is a state of its box. The dipole is the whole cell's, and is positive where its positive end is on top. Bader's charges are left out where their basins were doubtful, and on a slab with covalent bonds between like atoms, where their signs can mislead. Hirshfeld's are on another scale, and are usually several times smaller. ", "in_order": [{"state": "the surface before the step", "is": "a minimum", "lengths_Å": {"Si49–H67": 1.5}, "stiff_vibrations_per_cm": [2141], "bonded_neighbours_Å": {"Si49": "H67 1.50, Si40 2.35, Si37 2.35, Si39 2.35", "H67": "Si49 1.50"}, "hirshfeld_charges_e": {"Si49": 0.06, "H67": -0.07}, "gap_eV": {"r²SCAN+rVV10": 1.43, "HSE06-D3(BJ)": 1.85}, "band_edges_from_the_vacuum_eV": {"r²SCAN+rVV10": {"highest_filled": -5.05, "lowest_empty": -3.62}, "HSE06-D3(BJ)": {"highest_filled": -5.28, "lowest_empty": -3.43}}, "dipole_e_Å": 0.0}, {"state": "the arriving gas", "is": "a molecule of SnC₈H₂₄N₄", "lengths_Å": {"Sn73–N75": 2.04}, "bonded_neighbours_Å": {"Sn73": "N75 2.04, N102 2.04, N84 2.04, N93 2.04", "N75": "C76 1.45, C74 1.45, Sn73 2.04"}, "hirshfeld_charges_e": {"Sn73": 0.66, "N75": -0.2}, "homo_lumo_gap_eV": {"r²SCAN+rVV10": 3.87, "HSE06-D3(BJ)": 4.81}}, {"state": "the adsorbed complex", "is": "a minimum off the path, the lowest that was found with the gas whole, which may lie at another site", "energy_eV": -0.57, "lengths_Å": {"Sn73–N75": 2.02, "N75–H68": 2.54, "N102–H64": 2.59}, "bonded_neighbours_Å": {"H64": "Si46 1.50", "H68": "Si50 1.50", "Sn73": "N93 2.02, N75 2.02, N102 2.03, N84 2.05", "N75": "C76 1.45, C74 1.45, Sn73 2.02", "N102": "C101 1.45, C103 1.45, Sn73 2.03"}, "hirshfeld_charges_e": {"H64": -0.06, "H68": -0.06, "Sn73": 0.66, "N75": -0.19, "N102": -0.19}, "gap_eV": {"r²SCAN+rVV10": 1.43, "HSE06-D3(BJ)": 1.85}, "dipole_e_Å": 0.29}, {"state": "the surface after the step", "is": "a minimum", "lengths_Å": {"Sn73–Si49": 2.65}, "bonded_neighbours_Å": {"Si49": "Si39 2.35, Si40 2.35, Si37 2.37, Sn73 2.65", "Sn73": "N84 2.04, N93 2.05, N102 2.06, Si49 2.65"}, "hirshfeld_charges_e": {"Si49": -0.01, "Sn73": 0.52}, "gap_eV": {"r²SCAN+rVV10": 1.34, "HSE06-D3(BJ)": 1.85}, "band_edges_from_the_vacuum_eV": {"r²SCAN+rVV10": {"highest_filled": -4.85, "lowest_empty": -3.5}, "HSE06-D3(BJ)": {"highest_filled": -5.24, "lowest_empty": -3.39}}, "dipole_e_Å": 0.08}, {"state": "the leaving gas", "is": "a molecule of C₂H₇N", "lengths_Å": {"H67–N75": 1.01}, "bonded_neighbours_Å": {"H67": "N75 1.01", "N75": "H67 1.01, C74 1.45, C76 1.45"}, "hirshfeld_charges_e": {"H67": 0.1, "N75": -0.17}, "homo_lumo_gap_eV": {"r²SCAN+rVV10": 5.13, "HSE06-D3(BJ)": 5.61}}]}, "structures": {"about": "Positions in Å of the reacting groups and the atoms that hold them, with the vacuum along +z. The slab is periodic in its plane, so two bonded atoms may be printed a cell apart. The minima and saddles are r²SCAN+rVV10's.", "the surface before the step": "Si37 5.77 5.55 13.76; Si39 7.69 2.22 13.76; Si40 9.61 5.55 13.76; Si49 7.69 4.44 14.52; H67 7.69 4.44 16.02", "the surface after the step": "Si37 5.78 5.53 13.84; Si39 7.69 2.22 13.76; Si40 9.61 5.54 13.81; Si49 7.71 4.41 14.62; Sn73 7.62 4.05 17.24; C83 5.24 5.66 18.14; N84 5.67 4.33 17.75; C85 4.84 3.31 18.35; H86 5.96 6.42 17.80; H87 5.14 5.77 19.23; H88 4.26 5.91 17.70; H89 3.78 3.53 18.17; H90 5.04 2.33 17.90; H91 4.98 3.21 19.44; C92 8.31 5.52 19.72; N93 8.57 5.53 18.29; C94 9.91 5.99 18.00; H95 8.36 6.54 20.12; H96 7.31 5.12 19.93; H97 9.04 4.91 20.28; H98 10.03 7.04 18.29; H99 10.12 5.92 16.93; H100 10.69 5.42 18.53; C101 9.65 2.34 18.62; N102 8.25 2.37 18.26; C103 7.69 1.04 18.21; H104 10.08 3.35 18.63; H105 10.26 1.71 17.95; H106 9.76 1.93 19.64; H107 6.62 1.06 17.98; H108 7.80 0.56 19.19; H109 8.18 0.38 17.47"}, "run_times": ["search for the step's paths with the learned potential PET-MAD and D3(BJ), 2 runs (109 atoms): 8,272 to 10,208 s each on 16 vCPUs (AMD EPYC).", "first guesses at the step's saddles with the learned potential PET-MAD and D3(BJ), 2 runs (109 atoms): 532 to 716 s each on 16 vCPUs (AMD EPYC).", "searches for saddles and their ends with a learned potential, and not DFT, 6 runs (109 atoms): 9 to 182 s each on one shared H100.", "turning groups about their bonds, with no energies, 2 runs: 2 to 4 s each on 4 vCPUs (AMD EPYC).", "relaxations with a learned potential, and not DFT, 3 runs (99 to 109 atoms): 9 to 31 s each on one shared H100.", "checks of the proposed structures with the learned potential PET-MAD and D3(BJ), 3 runs (109 atoms): 52 to 260 s each on 8 vCPUs (AMD EPYC, Intel Xeon).", "r²SCAN+rVV10 relaxation in VASP, with the learned potential PET-MAD choosing the steps, 13 runs (72 to 109 atoms): 316 to 1,371 s each on 32 vCPUs (AMD EPYC, Intel Xeon).", "r²SCAN+rVV10 single point in VASP, after a rough start in RPBE, 13 runs (72 to 109 atoms): 296 to 441 s each on 32 vCPUs (AMD EPYC, Intel Xeon).", "r²SCAN+rVV10 relaxation of a molecule in VASP, with the learned potential PET-MAD choosing the steps, 5 runs (10 to 37 atoms): 169 to 3,261 s each on 8 vCPUs (AMD EPYC).", "r²SCAN+rVV10 single point of a molecule in VASP, after a rough start in RPBE, 3 runs (10 to 37 atoms): 138 to 3,541 s each on 8 vCPUs (AMD EPYC).", "r²SCAN+rVV10 search for saddles and their ends in VASP, with the learned potential PET-MAD choosing the steps, 2 runs (109 atoms): 59,639 to 77,570 s each on 32 vCPUs (AMD EPYC, Intel Xeon).", "search for the lowest product with the learned potential PET-MAD and D3(BJ) (109 atoms): 295 s on 16 vCPUs (Intel Xeon).", "rev-vdW-DF2 single point of a molecule in VASP, after a rough start in RPBE, 2 runs (10 to 37 atoms): 47 to 3,101 s each on 8 vCPUs (AMD EPYC).", "RPBE single point of a molecule in VASP, after a rough start in RPBE, 2 runs (10 to 37 atoms): 26 to 1,656 s each on 8 vCPUs (AMD EPYC).", "HSE06-D3(BJ) single point of a molecule in VASP, after a rough start in RPBE, 2 runs (10 to 37 atoms): 59 to 210 s each on 8 vCPUs (AMD EPYC).", "rev-vdW-DF2 single point in VASP, after a rough start in RPBE, 4 runs (72 to 109 atoms): 183 to 319 s each on 16 vCPUs (AMD EPYC, Intel Xeon).", "RPBE single point in VASP, after a rough start in RPBE, 4 runs (72 to 109 atoms): 161 to 289 s each on 16 vCPUs (AMD EPYC).", "HSE06-D3(BJ) single point in VASP, after a rough start in RPBE, 4 runs (72 to 109 atoms): 1,791 to 4,143 s each on 32 vCPUs (AMD EPYC, Intel Xeon).", "r²SCAN+rVV10 force constants by finite differences in VASP, 4 runs (72 to 109 atoms): 2,839 to 12,771 s each on 32 vCPUs (AMD EPYC).", "r²SCAN+rVV10 force constants by finite differences in VASP, 2 runs (10 to 37 atoms): 1,650 to 6,824 s each on 8 vCPUs (AMD EPYC)."]}